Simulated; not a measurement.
{"formula": "Sc2Fe3Co", "space_group": "P6_3/mmc", "property": "Bader charges", "method": {"name": "r²SCAN, with Bader's analysis of the density", "program": "our DFT code", "known_error": "In our tests on over 100 crystals, our DFT code's and VASP's mean charges of an element differed by 0.01 e in the median, and by about 0.3 e at most, in perchlorates, where our DFT code's match a calculation with all the electrons."}, "notes": ["A Bader charge is not an oxidation state: in a salt it's usually smaller, and in an alloy it also counts how the atoms share the space.", "Our own script averages the atoms' charges, and gives any maximum of the density on a bond between two like atoms of a non-metal or metalloid to those atoms.", "Electrons between the atoms, as in an electride, count as an atom's unless the density has a maximum there.", "The remaining notes are on the crystal's structure and ground state.", "r²SCAN puts the magnetic metals Cr, Fe and Co too low in energy beside many of their compounds, so one that has been made can seem unstable, most of all where that element is among its competing phases.", "r²SCAN can give a metal moments that are too large, or that the real one lacks, and can choose the wrong order."], "values": {"mean_charges_e": {"Sc": 1.43, "Fe": -0.64, "Co": -0.94}, "mean_basin_volumes_Å3": {"Sc": 11.1, "Fe": 16.1, "Co": 16.7}}, "structure": {"cell": {"a": 4.997, "c": 8.067}, "sites": [["Sc", "4f", "1/3", "2/3", 0.062], ["Fe", "6h", 0.8329, 0.6658, 0.25], ["Co", "2a", 0, 0, 0]], "relaxed_in": "r²SCAN", "starting_structure": "a calculated one from the Alexandria database"}, "ground_state": {"method": "r²SCAN", "program": "our DFT code", "energy_above_hull_meV_per_atom": 22, "magnetic_order": "ferrimagnetic"}, "notes_on_the_results": {"notes": ["The remaining notes are on the crystal's structure and ground state.", "The crystal lies 22 meV per atom above another structure of this formula, one from Alexandria in space group R-3m."]}, "run_times": {"this_property": ["Our DFT code, r²SCAN single point with Bader charges (12 atoms, 600 k-points, spin-polarised): 20 s on 16 vCPUs (AMD EPYC)."]}}